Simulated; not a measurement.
{"formula": "FeAl2SnO6", "space_group": "P1", "property": "band gap and magnetic moments under pressure", "method": {"name": "r²SCAN+U (U = 2.5 eV on Fe), from cells of slightly less and more volume with the shape and atoms relaxed, at 0 K", "program": "dft", "known_error": "In our tests of r²SCAN on nine mostly stiff crystals without moments, the gap's dE/d ln V was on average 1.0 eV from the measured one and its dE/dP 7 meV per GPa, though a soft crystal's error per GPa can be many times that, and those tests say nothing of a magnet's slopes."}, "notes": ["The slopes leave out spin–orbit coupling, which can change them.", "The remaining notes are on the crystal's structure and ground state.", "In our tests on oxides, the gap in r²SCAN with a U missed measured ones by 0.5 eV on average, and was about as often too wide as too narrow.", "r²SCAN+U can choose the wrong magnetic order, or give one to a crystal that really has none."], "caution": "Some of these results are doubtful; see the notes after them.", "structure": {"cell": {"a": 5.034, "b": 5.062, "c": 5.322, "alpha": 117.78, "beta": 90.49, "gamma": 119.8}, "sites": [["Fe", "1a", 0, 0, 0], ["Al", "1a", 0.2206, 0.4342, 0.6487], ["Al", "1a", 0.7217, 0.4351, 0.1446], ["Sn", "1a", 0.5108, 0.0137, 0.5177], ["O", "1a", 0.0894, 0.529, 0.3589], ["O", "1a", 0.3554, 0.2827, 0.8505], ["O", "1a", 0.4416, 0.2719, 0.3512], ["O", "1a", 0.578, 0.9151, 0.8521], ["O", "1a", 0.8375, 0.9157, 0.3586], ["O", "1a", 0.9405, 0.5031, 0.8501]], "relaxed_in": "r²SCAN+U (U = 2.5 eV on Fe)", "starting_structure": "a calculated one from the Alexandria database"}, "values": {"gap_slope_with_pressure_meV_per_GPa": 5.0, "gap_slope_with_log_volume_eV": -0.99, "least_direct_gap_slope_with_log_volume_eV": -1.05, "log_moment_slope_with_log_volume": 0.02, "hydrostatic_bulk_modulus_GPa": 199}, "ground_state": {"method": "r²SCAN+U", "program": "dft", "energy_above_hull_meV_per_atom": 80, "band_gap_eV": 1.55, "band_gap_with_spin_orbit_eV": 1.55, "magnetic_order": "antiferromagnetic"}, "notes_on_the_results": {"notes": ["With 2% less and more volume (steps of 0.02 in ln V), and the shape and atoms relaxed, in the same magnetic order, the pressure changes by +4.14 and −3.81 GPa, which is a bulk modulus of 199 GPa. Each 1% of volume changes a by 0.25%, b by 0.28% and c by 0.39%, and the angles too.", "The r²SCAN+U gap changes by +17 meV when squeezed and by −22 meV when stretched, so dE/d ln V is −0.99 eV and dE/dP is 5.0 meV per GPa.", "The least direct gap changes by +18 meV when squeezed and by −23 meV when stretched, so its dE/d ln V is −1.05 eV and its dE/dP is 5.3 meV per GPa.", "The integral of the spin density's size, which is 0.40 μB per atom, changes by −0.04% when squeezed and by +0.03% when stretched, so d ln m/d ln V is 0.02.", "A slope of under 1 eV in the volume is within the method's error, so even its sign is unsure."]}, "run_times": {"this_property": ["r²SCAN+U relaxation in a fixed cell, 9 runs (20 atoms, 224 k-points, spin-polarised): from 67 s (2 steps) to 2.5 min (6 steps) on 16 vCPUs (AMD EPYC), summing to 18 min.", "r²SCAN+U single point with band energies, 3 runs (20 atoms, 224 k-points, bands at 90 k-points, spin-polarised): 51 to 81 s each on 16 vCPUs (AMD EPYC), summing to 3.1 min.", "Together these used 5.7 vCPU-hours."]}}